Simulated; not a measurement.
{"formula": "Fr2ZrW3O12", "space_group": "C2", "property": "point defect", "of": {"defect": "Al on Zr's site"}, "method": {"name": "DD-RSH-CAM supercell at one k-point, with the atoms held where r²SCAN left them after a search in PBEsol, and corrected for its size", "program": "VASP 6.6.1, with our DFT code for the band gap and the permittivities, and pydefect 0.10.1 for the correction", "known_error": "Four deep acceptors' levels were 0.4 to 1.2 eV deeper than measured."}, "notes": ["Charges from +3 to −1 were calculated, in a supercell of 72 atoms whose images lie 10.5 Å apart. There, at one mean-value k-point, away from Γ, VASP relaxed 14 defect structures with PBEsol, and then, with r²SCAN, the best at each charge that the defect held. A relaxation stops, often at its first step in the second functional, once it is predicted to gain under 4 meV more in the first or 8 meV in the second, and that gain is counted. One that runs out of steps may have up to 50 meV left. The size correction (after Kumagai and Oba) uses a static permittivity of 19 to 26 by axis.", "Only the nearest neighbours are listed, so longer bonds may be left out.", "The remaining notes are on the crystal's structure and ground state.", "Nearly all the compounds of Fr from which the hull is built are copies of like elements' compounds, so a missing competing phase is likelier than usual.", "In a wide-gap oxide of Ti, V, Nb, Ta, Mo or W, the gap in r²SCAN is typically 0 to 15% below the measured edge of absorption, by our tests."], "caution": "Some of these results are doubtful; see the notes after them.", "values": {"host_band_gap_eV": 5.65, "stable_charges": [2, -1], "further_charges_may_be_stable": true, "transition_levels": [{"charges": "+2/-1", "above_valence_band_eV": 2.45, "below_conduction_band_eV": 3.19}]}, "structure": {"cell": {"a": 12.809, "b": 7.478, "c": 7.409, "beta": 124.93}, "sites": [["Fr", "4c", 0.1274, 0, 0.3775], ["Zr", "2a", 0, 0.5262, 0], ["W", "2b", 0, 0.4798, 0.5], ["W", "4c", 0.247, 0.735, 0.9796], ["O", "4c", 0.0617, 0.5257, 0.3288], ["O", "4c", 0.1214, 0.3238, 0.689], ["O", "4c", 0.1275, 0.6922, 0.6924], ["O", "4c", 0.1316, 0.3288, 0.0577], ["O", "4c", 0.1354, 0.718, 0.0659], ["O", "4c", 0.1901, 0.0125, 0.9399]], "relaxed_in": "r²SCAN", "starting_structure": "a guess, made by putting other elements into another crystal's structure, with its cell estimated from like compounds, by learned potentials and a fit to DFT's volumes"}, "ground_state": {"method": "r²SCAN", "program": "our DFT code", "energy_above_hull_meV_per_atom": 0, "magnetic_order": "none"}, "notes_on_the_results": {"notes": ["VASP then ran DD-RSH-CAM on five of the defect's structures and on the perfect cell, with the atoms held. Those are the states that were stable in r²SCAN or might become so, and the hybrid hasn't tested any other charge. The valence-band top is the perfect cell's highest level, moved by r²SCAN's step from its k-point to the true top, and the gap of 5.6 eV is DD-RSH-CAM's by our DFT code. These values leave out spin–orbit coupling, which narrows the ground state's gap by 0.05 eV. DD-RSH-CAM's share of exact exchange falls from 100% at short range to 23% at long range, which is the inverse of the crystal's electronic permittivity, and is half way between at 0.4 Å. Where a band edge is made of d levels whose shell isn't full, DD-RSH-CAM's gap can be far too wide: by 1 to 3 eV in the monoxides from MnO to NiO (Liu et al., 2020, J. Phys.: Condens. Matter 32, 015502). In our tests it is 0.7 eV too wide in TiO₂, whose shell is empty, and in LiCoO₂, whose cobalt has no moment, it is 6.5 eV where HSE06 gives 4.2.", "As the Fermi level rises through the gap, the defect's charge goes from +2 to −1. (+2/−1) lies 2.45 eV above the valence-band top and 3.19 eV below the conduction-band bottom. It takes more than one electron at once (negative U), and there the charge +1 lies 0.03 eV higher and 0 lies 0.36 eV higher.", "Counting from the valence-band top, the study from r²SCAN's energies, in HSE06's gap of 4.4 eV, has (+2/−1) at 1.36 eV. That puts (+2/−1) 3.02 eV below HSE06's conduction-band bottom.", "At a charge of −1, it has 6 O at 1.95 Å, where Zr had 6 O at 2.09 Å. At a charge of +2, with one unpaired electron and 89% of the atoms' spin on two O, it has 6 O at 1.79 to 2.10 Å, where Zr had 6 O at 2.09 Å, and lies 0.4 Å off the site, and 2 O atoms have moved 0.7 to 0.9 Å off their sites, and two O have formed a bond of 1.38 Å.", "At a charge of +2, DD-RSH-CAM leaves a force of 3.2 eV/Å, net of any in the perfect cell, on an atom, so that state might gain up to some tenths of an eV by relaxing."]}, "run_times": {"this_property": ["Our DFT code, r²SCAN DFPT permittivity and Born charges with their ground state (18 atoms, 3×3×3 k-mesh, 4×4×4 k-mesh for the field's response in a reduced basis): 3.5 min on 16 vCPUs (Intel Xeon).", "Our DFT code, RPA@r²SCAN dielectric matrix at one q-point with its ground state (18 atoms, 4 k-points, 1,214 empty bands, 150 eV screening cutoff): 60 s on 16 vCPUs (Intel Xeon).", "Our DFT code, DD-RSH-CAM single point (18 atoms, 16 k-points): 54 s on 16 vCPUs (Intel Xeon).", "Our DFT code, DD-RSH-CAM's screened stand-in single point with band energies (18 atoms, 16 k-points, bands at 2 k-points): 2.1 min on 16 vCPUs (Intel Xeon).", "Our DFT code, r²SCAN single point (18 atoms, 3×3×3 k-mesh): 34 s on 4 vCPUs (Intel Xeon).", "Our DFT code, HSE06 single point with band energies (18 atoms, 16 k-points, bands at 2 k-points): 1.7 min on 16 vCPUs (Intel Xeon).", "Our DFT code, r²SCAN single point with band energies (18 atoms, 4×4×4 k-mesh, bands at 4 k-points): 93 s on 4 vCPUs (Intel Xeon).", "Our DFT code, r²SCAN DFPT Γ-point phonons, permittivity and Born charges with their ground state (18 atoms, 3×3×3 k-mesh, 4×4×4 k-mesh for the field's response in a reduced basis): 8.2 min on 16 vCPUs (AMD EPYC).", "pydefect, finite-size charge corrections, 19 runs: 2 to 3 s each on 4 vCPUs (AMD EPYC), summing to 43 s.", "Its runs, timed or not, include those on the perfect crystal, and the semilocal search for the defect's structures."]}}